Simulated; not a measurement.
{"formula": "LaCu0.125Al0.875O3", "space_group": "R-3c", "property": "random alloy", "of": {"alloy": "LaCu1-xAlxO3", "x": 0.875}, "method": {"name": "r²SCAN on a special quasirandom cell of 80 atoms, at 0 K and without the entropy of mixing; the gap is HSE06's without spin–orbit coupling, from that cell's highest filled level to its lowest empty one", "program": "The DFT code, and icet 4.0 for the arrangement", "known_error": "In our tests on nine magnetic oxides of copper, HSE06's gap was always wider than the measured one, by 1.4 eV on average."}, "notes": ["The gap is that of one small arrangement, whose outermost levels may lie on a few atoms, so it can differ in a larger cell.", "In our tests two codes' mixing energies differed by up to 1.3 meV per atom, which here would be 0.06 eV in the interaction parameter.", "Without a U, r²SCAN's gap in a compound with moments on an open d shell can be several times too narrow, or missing.", "HSE06 can hold up the moments of an open d shell, and open a false gap in a compound that is really a metal, or make a real gap far too wide.", "r²SCAN can choose the wrong magnetic order for an end member, or give one to a crystal that really has none.", "The cell holds only 2 Cu atoms, so it is a rough stand-in for a random alloy.", "The distances are means over each shared site's 6 nearest atoms.", "The formation energy is relative to double hcp La, fcc Al, fcc Cu and O₂ molecules."], "values": {"band_gap_eV": 2.73, "mixing_energy_meV_per_atom": 11.5, "interaction_parameter_eV_per_shared_site": 0.526, "formation_energy_eV_per_atom": -3.436, "net_spin_moment_μB_per_atom": 0.0, "mean_sizes_of_spin_moments_in_atomic_spheres_μB": {"Cu": 0.98}, "density_g_per_cm3": 6.6, "volume_Å3_per_atom": 11.0, "volume_above_vegards_law_percent": 0.2, "mean_nearest_neighbour_distances_Å": {"Cu–O": 1.95, "Al–O": 1.9}}, "structure": {"cell": {"a": 5.386, "c": 13.132}, "sites": [["La", "6a", 0, 0, 0.25], [{"Cu": 0.125, "Al": 0.875}, "6b", 0, 0, 0], ["O", "18e", 0.4655, 0, 0.25]], "relaxed_in": "r²SCAN", "starting_structure": "one between the relaxed LaCuO3 and LaAlO3, both begun in the structure of LaCuO3, which is a measured one from the Crystallography Open Database"}, "ground_state": {"method": "r²SCAN", "program": "dft", "energy_above_hull_meV_per_atom": 12}, "notes_on_the_results": {"notes": ["The cell's spins were started in the antiferromagnetic order that was found for LaCuO3. No other start was tried, so a lower state may exist, and a real alloy's spins may be disordered. The mixing energy is taken from each end member's own lowest state, which for LaAlO3 has no moments.", "The structure is the supercell's average, in LaCuO3's symmetry, and the atoms lie up to 0.07 Å from its sites. A learned potential took the relaxation's first steps, and DFT finished it."]}, "run_times": {"this_property": ["r²SCAN single point, 9 runs: from 8 s (10 atoms, 108 k-points, spin-polarised) to 42 s (20 atoms, 108 k-points, spin-polarised, light settings) on 4 vCPUs (AMD EPYC), summing to 2.2 min.", "r²SCAN single point, 3 runs (20 atoms, 108 k-points, spin-polarised, light settings): 10 to 15 s each on 16 vCPUs (AMD EPYC), summing to 36 s.", "r²SCAN relaxation, 4 runs (10 atoms): from 6 s (196 k-points, spin-polarised, 5 steps) to 10 s (7×7×7 k-mesh, spin-polarised, 5 steps) on 16 vCPUs (AMD EPYC), summing to 30 s.", "r²SCAN single point with band energies, 2 runs (10 atoms, 7×7×7 k-mesh, spin-polarised): 7 s (bands at 25 k-points) and 9 s (bands at 177 k-points) on 16 vCPUs (AMD EPYC).", "The learned potential PET-MAD, first guess at the structure, which DFT may not use (10 atoms): 9 s on 4 vCPUs (AMD EPYC).", "r²SCAN single point, 3 runs (10 atoms): from 4 s (108 k-points, spin-polarised) to 13 s (7×7×7 k-mesh) on 4 vCPUs (Intel Xeon), summing to 21 s.", "r²SCAN single point (80 atoms, 48 k-points, spin-polarised): 4.1 min on 16 vCPUs (Intel Xeon).", "r²SCAN relaxation, 2 runs (10 atoms): 17 s (4×4×4 k-mesh, 5 steps) and 21 s (108 k-points, 7 steps) on 4 vCPUs (Intel Xeon).", "r²SCAN relaxation (80 atoms, 3×3×3 k-mesh, spin-polarised, 5 steps): 4.0 min on 16 vCPUs (Intel Xeon).", "r²SCAN single point with band energies, 2 runs (10 atoms, 108 k-points): 10 s (bands at 8 k-points) and 17 s (bands at 66 k-points) on 4 vCPUs (Intel Xeon).", "r²SCAN single point with band energies, 2 runs (80 atoms, 48 k-points, spin-polarised): 5.4 min (bands at 22 k-points) and 5.5 min (bands at 37 k-points) on 16 vCPUs (Intel Xeon).", "The learned potential PET-OMat, relaxations of the shaken end members, with the choice of their supercell (80 atoms): 74 s on 4 vCPUs (AMD EPYC).", "icet and the learned potential PET-OMat, search for a special quasirandom structure, and its relaxation to start DFT from (80 atoms): 2.1 min on 4 vCPUs (AMD EPYC).", "HSE06 single point with band energies (80 atoms, 8 k-points, bands at 2 k-points, spin-polarised): 1.7 min on 32 vCPUs (AMD EPYC).", "Together these used 6.8 vCPU-hours.", "Its runs, timed or not, include those on its pure end members."]}}